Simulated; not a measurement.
{"formula": "Ag2CdSiTeSe3", "space_group": "Cm", "property": "point defect", "of": {"defect": "interstitial H"}, "method": {"name": "HSE06 supercell at one k-point, with the atoms held where r²SCAN+rVV10 left them after a search in PBEsol, and corrected for its size", "program": "VASP 6.6.1, with our DFT code for the band gap and the permittivities, and pydefect 0.10.1 for the correction", "known_error": "Hydrogen's levels were 0.09 eV from measured ones on average in eight semiconductors."}, "notes": ["Charges from +1 to −1 were calculated, in a supercell of 48 atoms whose images lie 11.1 Å apart. There, at one mean-value k-point, away from Γ, VASP relaxed 14 defect structures with PBEsol, and then, with r²SCAN+rVV10, the best at each charge that the defect held. A relaxation stops, often at its first step in the second functional, once it is predicted to gain under 4 meV more in the first or 8 meV in the second, and that gain is counted. One that runs out of steps may have up to 50 meV left. The size correction (after Kumagai and Oba) uses a static permittivity of 9.7 to 11.2 by axis.", "VASP then ran HSE06 on three of the defect's structures and on the perfect cell, with the atoms held. Those are the states that were stable in r²SCAN or might become so, and the hybrid hasn't tested any other charge. The valence-band top is the perfect cell's highest level, moved by r²SCAN's step from its k-point to the true top, and the gap of 1.2 eV is HSE06's by our DFT code. These values leave out spin–orbit coupling, which hardly changes the ground state's gap.", "Only its likeliest places were calculated, so a lower one may have been missed. Only the nearest neighbours are listed, so longer bonds may be left out.", "The remaining notes are on the crystal's structure and ground state.", "r²SCAN+rVV10 puts Cu's and Ag's filled d levels too high, so such a compound's gap is typically 0.6 to 1.1 eV too narrow, and can close."], "structure": {"cell": {"a": 8.453, "b": 8.272, "c": 7.328, "beta": 124.04}, "sites": [["Ag", "4b", 0, 0.2284, 0], ["Cd", "2a", 0.4725, 0, 0.4823], ["Si", "2a", 0.965, 0, 0.4795], ["Te", "2a", 0.3234, 0, 0.7419], ["Se", "2a", 0.8543, 0, 0.7006], ["Se", "4b", 0.3675, 0.2787, 0.2518]], "relaxed_in": "r²SCAN+rVV10", "starting_structure": "a calculated one from the Open Quantum Materials Database"}, "values": {"host_band_gap_eV": 1.21, "stable_charges": [1, -1], "transition_levels": [{"charges": "+1/-1", "above_valence_band_eV": 0.92, "below_conduction_band_eV": 0.29}]}, "ground_state": {"method": "r²SCAN+rVV10", "program": "our DFT code", "energy_above_hull_meV_per_atom": 62, "magnetic_order": "none"}, "notes_on_the_results": {"notes": ["As the Fermi level rises through the gap, the defect's charge goes from +1 to −1. (+1/−1) lies 0.92 eV above the valence-band top and 0.29 eV below the conduction-band bottom. It takes more than one electron at once (negative U), and there the charge 0 lies 0.28 eV higher by a hydrogen-like estimate.", "Counting from the valence-band top, the study from r²SCAN+rVV10's energies, in the same gap, has (+1/−1) at 0.77 eV.", "At a charge of +1, it has 1 Se at 1.54 Å, and one Ag atom has moved 0.8 Å away from it. At a charge of −1, it has 1 Si at 1.47 Å, and one Si atom has moved 1.0 Å towards it."]}, "run_times": {"this_property": ["Our DFT code, r²SCAN single point, 2 runs (8 atoms): 11 s (45 k-points) and 22 s (180 k-points) on 4 vCPUs (AMD EPYC).", "Our DFT code, r²SCAN single point with band energies (8 atoms, 120 k-points, bands at 195 k-points): 22 s on 16 vCPUs (AMD EPYC).", "Our DFT code, r²SCAN single point with band energies, 2 runs (8 atoms, 120 k-points, bands at 15 k-points): 28 to 32 s each on 4 vCPUs (Intel Xeon).", "Our DFT code, HSE06 single point with band energies (8 atoms, 75 k-points, bands at 1 k-point): 80 s on 16 vCPUs (AMD EPYC).", "Our DFT code, r²SCAN single point with band energies (8 atoms, 100 k-points, bands at 4 k-points): 17 s on 4 vCPUs (AMD EPYC).", "Our DFT code, r²SCAN DFPT Γ-point phonons, permittivity and Born charges with their ground state (8 atoms, 180 k-points, further k-points of its own for the field's response): 2.6 min on 16 vCPUs (AMD EPYC).", "pydefect, finite-size charge corrections, 19 runs: 2 to 3 s each on 4 vCPUs, summing to 49 s.", "Its runs, timed or not, include those on the perfect crystal, and the semilocal search for the defect's structures."]}}